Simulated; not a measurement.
{"formula": "K2Hg(CN)4", "space_group": "Fd-3m", "property": "the elastic constants, and the bulk, shear and Young's moduli, in HSE06", "method": {"name": "small strains in HSE06, starting from the crystal as relaxed in HSE06", "program": "dft", "run_in": "HSE06", "as_run": ["The DFT code strained the relaxed crystal in HSE06. Its stresses are corrected for a coarse k-mesh by runs of r²SCAN."], "in_general": "The crystal is relaxed in HSE06, with D3 dispersion if its ground state is in HSE06+D3 or has layers, chains or molecules, and strained slightly along each independent direction, in its magnetic order. Each cell's atoms are relaxed on a coarse k-mesh, and r²SCAN's change of stress on a fine one corrects for that, except in magnetic, correlated or nearly gapless insulators. The moduli are Hill's means at 0 K. The DFT code relaxes the crystal and each strained cell's atoms, and gives the stresses. Our own scripts combine them and fit the constants."}, "notes": ["The DFT code strained the relaxed crystal in HSE06. Its stresses are corrected for a coarse k-mesh by runs of r²SCAN."], "values": {"bulk_modulus_in_HSE06_in_GPa": 16, "shear_modulus_in_HSE06_in_GPa": 4, "Young's_modulus_in_HSE06_in_GPa": 10}, "structure": {"origin_choice": 2, "cell": {"a": 12.921}, "sites": [["K", "16c", 0, 0, 0], ["Hg", "8b", 0.375, 0.375, 0.375], ["C", "32e", 0.2771, 0.2771, 0.2771], ["N", "32e", 0.2254, 0.2254, 0.2254]], "relaxed_in": "HSE06", "starting_structure": "a calculated one from the Materials Project"}, "notes_on_the_results": {"notes": ["Elastic constants in GPa (atoms relaxed under strains of about 1%): C₁₁ = 22.1, C₁₂ = 12.8, C₄₄ = 3.0.", "A polycrystal, by Hill's mean: bulk modulus 15.9 GPa, shear modulus 3.6 GPa, Young's modulus 9.9 GPa, Poisson's ratio 0.40.", "Held at the hybrid's lattice and not its own, and with its atoms relaxed, r²SCAN gives a bulk modulus of 15.1 GPa and a shear modulus of 3.1 GPa."]}, "run_times": {"this_calculation": ["r²SCAN relaxation in a fixed cell for the elastic constants, 3 runs (22 atoms, 4×4×4 k-mesh): from 15 s to 16 s (both of those: 5 steps) on 16 vCPUs, summing to 47 s.", "HSE06 relaxation in a fixed cell for the elastic constants, 2 runs (22 atoms, 2×2×2 k-mesh, 3 steps): 13 to 14 s each on 16 vCPUs (AMD EPYC).", "r²SCAN single point for the elastic constants, 4 runs (22 atoms): from 7 s (2×2×2 k-mesh) to 14 s (4×4×4 k-mesh) on 4 vCPUs (AMD EPYC), summing to 41 s.", "Together these used 22 vCPU-minutes."]}}